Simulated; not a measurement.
{"formula": "FeSnF6", "space_group": "P-1", "property": "Mössbauer parameters", "of": {"nucleus": "119Sn"}, "method": {"name": "r²SCAN", "program": "dft", "known_error": "In our tests its isomer shifts missed 27 measured ones by 0.12 mm/s on average, and its splittings were typically a quarter off, and too large for tin(II)."}, "notes": ["The parameters are for atoms at rest. They are calculated without the U, on the structure and in the magnetic order that r²SCAN+U gave. The splitting has the sign of eQVzz, for the excited nucleus's tabulated quadrupole moment Q of −132 mb (Stone, IAEA, INDC(NDS)-0833, 2021).", "The hyperfine field rests on the calculated magnetic order, leaves out its orbital and dipolar parts, and isn't given as a value. At Sb in Pd₂MnSb it was 15% too large (Phys. Rev. C 13, OSTI 7362589).", "The isomer shift is against CaSnO₃ or SnO₂, from the density at the nucleus by a straight line that is fitted to measured shifts. How well it ranks similar crystals hasn't been tested.", "Spin–orbit coupling is left out, which can move the gradients at and beside Sn. In our tests it moved some heavy elements' by next to nothing, and Bi's in Bi₂Se₃ by over half.", "The gradients are those of the magnetic state, whose order, uneven filling of the orbitals or slight distortion can give a site a gradient or an asymmetry that the structure's symmetry forbids.", "Where the asymmetry is near 1, the signs and Vzz's axis say little.", "The remaining notes are on the crystal's structure and ground state.", "In our tests on five chlorides and bromides, the gap in r²SCAN with a U was up to 1.5 eV too narrow. We have tested no fluoride, whose gap may be several eV too narrow.", "r²SCAN+U can choose the wrong magnetic order, or give one to a crystal that really has none.", "With a U, an order of the d orbitals can distort a crystal far more than it really does."], "caution": "The crystal's structure or ground state is in some doubt; see the notes after the results.", "structure": {"cell": {"a": 5.111, "b": 5.171, "c": 5.579, "alpha": 63.43, "beta": 63.11, "gamma": 60.93}, "sites": [["Fe", "1a", 0, 0, 0], ["Sn", "1h", 0.5, 0.5, 0.5], ["F", "2i", 0.1247, 0.3868, 0.7454], ["F", "2i", 0.2512, 0.8671, 0.2604], ["F", "2i", 0.3928, 0.7468, 0.7381]], "relaxed_in": "r²SCAN+U (U = 2.5 eV on Fe)", "starting_structure": "a calculated one from the Materials Project"}, "values": {"sites": {"Sn": {"isomer_shift_mm_per_s": -0.28, "quadrupole_splitting_mm_per_s": -0.22, "Vzz_1e21_V_per_m2": 2.32, "asymmetry": 0.88, "Vzz_axis": "towards a neighbouring F", "contact_hyperfine_field_T": null}}}, "ground_state": {"method": "r²SCAN+U", "program": "dft", "energy_above_hull_meV_per_atom": 0, "magnetic_order": "antiferromagnetic"}, "notes_on_the_results": {"notes": ["At Sn the calculation gives a contact hyperfine field of size 3.6 T.", "By Löwdin's projections, Sn's valence shell holds 0.71 s and 1.18 p electrons, of which the p orbital along the axis of Vzz holds 0.39 electrons, and the two across it 0.39 each on average. These counts move charge from anions to cations, so they compare only between sites with like neighbours, and to about 0.03 electron. So small an imbalance says little about the gradient. In a few test crystals an s electron was worth about +3.6 mm/s of shift, and a p electron −0.4.", "The remaining notes are on the crystal's structure and ground state.", "The crystal's relaxation began in space group R-3 with 8 atoms in the primitive cell, and didn't keep that symmetry.", "The electrons with a U may settle in several states, and this is the lowest that a search found in this cell."]}, "run_times": {"this_property": ["r²SCAN single point, 3 runs (32 atoms, spin-polarised): from 23 s (3×3×3 k-mesh) to 73 s (96 k-points) on 16 vCPUs (AMD EPYC), summing to 2.7 min.", "r²SCAN single point with electric field gradients (32 atoms, 96 k-points, spin-polarised): 3.1 min on 16 vCPUs (AMD EPYC).", "Together these used 93 vCPU-minutes."]}}